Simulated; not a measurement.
{"material": "amorphous SiO₂/largely crystalline HfO₂ with an oxide layer of 75% Zr and 25% La", "family": "dipole layers between amorphous silica and largely crystalline hafnia", "design": {"dopant": "La", "codopant": "Zr", "share": 75}, "added_cations_1e14_per_cm2": {"La": 1.81, "Zr": 5.44}, "method": "Learned potentials made this structure. NEP89 quenched the two films, and PET-MAD relaxed them, and then, with every mass set to 25 u, melted the middle of the stack at 5000 K, held it at 3200 K for 4.5 ps, cooled it to 1400 K in 9 ps and then to 100 K, and relaxed it. r²SCAN at 500 eV (PAW, Γ point, dipole correction) then relaxed it for up to 12 steps, towards 0.12 eV/Å. Atoms tagged 0 stayed where the potentials put them, and those tagged 2 moved as one body. The undoped stacks' and crystalline oxides' values were calculated beforehand in the DFT code, with the same PAW files. A threshold shift is the vacuum step of a blank, which is the same stack with a layer of HfO₂, less this stack's.", "check_against_measurements": "This method missed its check: for six elements, differences between mean shifts were 0.32 V off, where 0.25 was allowed and predicting no change gives 0.44. That supports a large change's direction, and not its size. The other quantities are unchecked. No measured shift was compared for Zr.", "limits": "There is no silicon channel, gate metal or fixed charge, and the layer was put at the interface by hand. The potentials have no explicit long-range electrostatics. PET-MAD's energies favour large dipoles more than r²SCAN's do, so it probably exaggerates differences between layers. The slab's free faces can set its gap. The melt's height is fixed by an assumed volume for each oxide, which the added thickness mostly repeats.", "note": "This is one small glass. Its step scatters from glass to glass by 0.6 to 1.2 V, depending on the layer, so only the mean of many is a prediction. A state's shares are as the DFT code divides it among the atoms, and another division would give other shares.", "zero_of_the_shifts": "The blank only adds HfO₂ to HfO₂, which should shift nothing, yet its vacuum step lies 0.26 ± 0.05 V from that of the stack with no layer, for an unknown cause. So the zero of these shifts is unsure by about that much, and those from the blank were mostly more negative than the measured ones. This layer's mean shift is negative from the blank and positive from the stack with no layer, so the calculation doesn't show which way it moves a threshold.", "threshold_shift_of_all_cells_V": {"mean": -0.254, "standard_error": 0.067, "cells": 128, "mean_from_the_stack_with_no_layer": 0.01}, "r2SCAN": {"vacuum_step_hafnia_less_silica_eV": -0.9, "slab_gap_eV": 3.992, "highest_filled_state_shares": {"O": 0.96, "Si": 0.0, "Hf": 0.04, "La": 0.0, "Zr": 0.0}, "lowest_empty_state_shares": {"O": 0.36, "Si": 0.0, "Hf": 0.4, "La": 0.01, "Zr": 0.23}, "threshold_shift_V": -0.482, "largest_force_left_eV_per_angstrom": 0.359, "dopants": {"La": {"effective_coordination_number": 4.12, "oxygen_bond_angstrom": 2.331, "share_of_its_oxygens_on_Si": 0.56, "share_of_its_oxygens_on_Hf": 0.22}, "Zr": {"effective_coordination_number": 5.0, "oxygen_bond_angstrom": 2.064, "share_of_its_oxygens_on_Si": 0.29, "share_of_its_oxygens_on_Hf": 0.68}}, "Si_O_Si_bridges": 41, "oxygens_on_one_Si": 14, "O_O_bonds": 0}, "structure_from_the_learned_potentials": {"cell_angstrom": [10.5, 10.5, 29.0], "elements": "O O O O O O O O Si O Si O O O Si O Si O O Si O Si O O Si Si Si O O O Si O O O Si O Si O O O Si O O O O O O O O Si Si Si Si O Si O O O O Si O O Si O Si O Si O O O Si Si Hf O O Hf Hf O O O O Hf O O O O O Hf O Hf O O O O Hf O O Hf O Hf O Hf O O O O O O Hf O O O O Hf Hf Hf O Hf O O Hf O O O Hf O Hf O O O Hf Hf O O Hf O Hf O O O Hf O Hf O O La O O O O Zr O La O Zr O Zr O O Zr O O Zr O O Zr O", "tags": "00101010110110110010100000011110010101010110100010100010111100111010101121212222121221211112112121121212221122221211212211212212212211211112121111111111111111111111111", "positions_angstrom": [[5.346, 7.885, 5.38], [6.791, 5.822, 5.781], [6.274, 7.366, 14.148], [0.037, 2.566, 6.596], [6.216, 6.431, 11.729], [3.437, 4.273, 8.015], [6.122, 3.856, 11.969], [1.665, 0.792, 5.628], [3.863, 8.982, 11.057], [6.348, 0.786, 9.993], [1.586, 2.216, 6.39], [7.426, 4.97, 9.961], [1.881, 6.318, 11.405], [2.336, 8.826, 7.127], [7.284, 10.213, 9.232], [1.736, 3.39, 9.86], [7.77, 0.373, 6.229], [4.191, 5.452, 5.757], [7.999, 1.371, 12.467], [1.474, 7.513, 7.603], [8.389, 4.976, 12.554], [8.383, 5.905, 6.05], [7.542, 0.557, 7.825], [5.347, 9.317, 7.577], [9.937, 8.491, 5.84], [5.214, 8.133, 8.691], [2.143, 9.734, 5.766], [10.187, 2.352, 13.514], [4.863, 8.671, 12.286], [4.115, 7.953, 9.83], [9.308, 9.378, 11.359], [5.153, 6.782, 7.776], [8.458, 3.424, 7.916], [5.007, 1.531, 12.092], [2.932, 2.97, 8.83], [3.919, 10.446, 10.438], [5.375, 6.476, 6.179], [6.245, 9.739, 18.154], [8.534, 5.994, 7.676], [2.29, 8.812, 11.476], [9.028, 3.075, 6.418], [3.958, 6.412, 13.242], [9.98, 4.772, 9.574], [8.937, 9.77, 5.93], [0.574, 4.307, 12.07], [9.098, 7.178, 5.304], [3.725, 9.862, 5.325], [1.899, 6.135, 6.823], [10.367, 8.165, 11.07], [8.52, 4.809, 8.786], [5.325, 7.176, 12.866], [2.922, 4.879, 6.584], [5.168, 9.394, 5.948], [10.449, 7.977, 7.295], [5.348, 9.366, 16.888], [0.84, 8.941, 5.061], [6.614, 8.689, 9.402], [10.282, 0.128, 11.994], [9.018, 8.633, 18.87], [9.525, 1.626, 12.172], [6.382, 10.398, 5.515], [2.355, 1.893, 7.777], [1.347, 7.64, 10.736], [4.204, 2.382, 9.638], [5.058, 2.984, 12.807], [8.192, 1.866, 5.721], [4.906, 1.221, 10.516], [2.261, 3.598, 5.793], [1.583, 7.423, 9.178], [8.988, 4.465, 5.566], [0.306, 3.763, 10.552], [7.091, 5.071, 11.563], [3.827, 2.421, 23.513], [9.032, 0.456, 20.16], [2.538, 4.174, 23.883], [4.324, 5.871, 17.493], [1.161, 4.173, 22.414], [0.039, 9.423, 22.117], [7.819, 5.916, 21.923], [7.813, 9.418, 21.922], [5.619, 5.091, 16.151], [3.824, 9.421, 23.514], [10.044, 2.702, 18.467], [5.292, 5.922, 22.116], [4.978, 7.671, 23.935], [8.923, 4.639, 19.685], [2.565, 9.421, 21.931], [6.625, 3.252, 15.936], [2.718, 4.63, 18.024], [1.635, 4.865, 16.243], [3.07, 7.163, 18.664], [7.783, 7.67, 23.875], [6.6, 1.186, 19.959], [8.305, 8.206, 15.839], [1.16, 7.674, 22.415], [7.786, 6.117, 17.85], [2.532, 0.671, 23.885], [2.45, 8.331, 17.078], [0.917, 5.424, 14.339], [3.829, 5.921, 23.511], [10.358, 3.766, 16.054], [6.412, 4.173, 22.408], [5.78, 10.082, 15.546], [10.224, 7.674, 23.939], [4.98, 4.172, 23.936], [2.535, 7.674, 23.887], [1.172, 0.704, 20.215], [1.289, 4.118, 20.244], [9.072, 9.421, 23.506], [2.569, 5.925, 21.93], [0.042, 2.424, 22.117], [5.288, 9.423, 22.118], [0.39, 5.799, 17.848], [9.074, 2.422, 23.507], [9.95, 1.684, 16.375], [0.077, 9.516, 19.858], [4.975, 0.672, 23.938], [1.645, 2.364, 19.247], [7.782, 0.674, 23.871], [10.222, 0.672, 23.935], [9.183, 4.61, 17.684], [5.324, 7.679, 16.873], [7.785, 4.175, 23.884], [6.7, 7.71, 20.252], [6.405, 0.673, 22.406], [7.816, 2.43, 21.923], [7.452, 9.587, 19.669], [0.044, 5.924, 22.122], [10.226, 4.171, 23.937], [2.759, 0.638, 14.606], [1.159, 0.673, 22.413], [9.074, 5.92, 23.509], [1.608, 1.708, 17.214], [1.028, 8.453, 15.662], [6.408, 7.673, 22.405], [0.855, 7.648, 20.31], [1.637, 5.953, 19.503], [8.331, 8.934, 12.514], [10.063, 0.028, 15.174], [2.567, 2.419, 21.932], [7.169, 5.772, 19.75], [5.289, 2.423, 22.118], [8.405, 2.438, 19.857], [7.485, 3.163, 17.973], [9.888, 2.443, 10.814], [7.49, 10.342, 14.101], [5.348, 5.061, 18.964], [6.697, 3.83, 20.391], [5.15, 2.344, 17.046], [2.828, 6.513, 16.127], [9.804, 9.092, 16.749], [8.71, 9.994, 9.984], [1.314, 9.792, 13.752], [8.159, 4.883, 15.509], [7.039, 6.642, 15.825], [3.604, 2.188, 19.254], [9.76, 4.283, 13.842], [1.002, 9.212, 18.107], [9.189, 0.318, 17.53], [3.317, 1.714, 16.105], [3.59, 3.632, 12.646], [2.811, 3.52, 15.444], [5.428, 2.752, 19.075], [5.535, 2.73, 14.337], [3.756, 9.827, 17.066], [2.418, 5.178, 12.901], [8.171, 2.066, 15.493]]}, "structure_after_r2SCAN": {"cell_angstrom": [10.5, 10.5, 29.0], "elements": "O O O O O O O O Si O Si O O O Si O Si O O Si O Si O O Si Si Si O O O Si O O O Si O Si O O O Si O O O O O O O O Si Si Si Si O Si O O O O Si O O Si O Si O Si O O O Si Si Hf O O Hf Hf O O O O Hf O O O O O Hf O Hf O O O O Hf O O Hf O Hf O Hf O O O O O O Hf O O O O Hf Hf Hf O Hf O O Hf O O O Hf O Hf O O O Hf Hf O O Hf O Hf O O O Hf O Hf O O La O O O O Zr O La O Zr O Zr O O Zr O O Zr O O Zr O", "tags": "00101010110110110010100000011110010101010110100010100010111100111010101121212222121221211112112121121212221122221211212211212212212211211112121111111111111111111111111", "positions_angstrom": [[5.346, 7.885, 5.38], [6.791, 5.822, 5.781], [6.212, 7.503, 13.968], [0.037, 2.566, 6.596], [6.064, 6.474, 11.559], [3.437, 4.273, 8.015], [6.081, 3.914, 12.046], [1.665, 0.792, 5.628], [3.744, 9.032, 10.951], [6.329, 0.768, 9.99], [1.586, 2.216, 6.39], [7.353, 4.933, 9.895], [1.796, 6.412, 11.536], [2.336, 8.826, 7.127], [7.262, 10.211, 9.208], [1.7, 3.359, 9.838], [7.77, 0.373, 6.229], [4.191, 5.452, 5.757], [7.845, 1.472, 12.46], [1.474, 7.513, 7.603], [8.298, 5.157, 12.423], [8.383, 5.905, 6.05], [7.542, 0.557, 7.825], [5.347, 9.317, 7.577], [9.937, 8.491, 5.84], [5.214, 8.133, 8.691], [2.143, 9.734, 5.766], [10.003, 2.449, 13.558], [4.692, 8.685, 12.202], [4.038, 7.992, 9.751], [9.203, 9.394, 11.29], [5.153, 6.782, 7.776], [8.458, 3.424, 7.916], [4.971, 1.558, 12.059], [2.932, 2.97, 8.83], [3.862, 10.5, 10.359], [5.375, 6.476, 6.179], [6.125, 10.058, 17.785], [8.534, 5.994, 7.676], [2.167, 8.912, 11.341], [9.028, 3.075, 6.418], [3.948, 6.36, 13.224], [9.958, 4.778, 9.597], [8.937, 9.77, 5.93], [0.558, 4.297, 12.072], [9.098, 7.178, 5.304], [3.725, 9.862, 5.325], [1.899, 6.135, 6.823], [10.277, 8.192, 11.065], [8.52, 4.809, 8.786], [5.224, 7.209, 12.74], [2.922, 4.879, 6.584], [5.168, 9.394, 5.948], [10.449, 7.977, 7.295], [5.119, 9.584, 16.637], [0.84, 8.941, 5.061], [6.601, 8.685, 9.411], [10.092, 0.164, 12.015], [8.667, 8.931, 18.667], [9.378, 1.692, 12.206], [6.382, 10.398, 5.515], [2.355, 1.893, 7.777], [1.251, 7.642, 10.736], [4.228, 2.422, 9.618], [4.901, 3.038, 12.72], [8.192, 1.866, 5.721], [4.89, 1.235, 10.485], [2.261, 3.598, 5.793], [1.519, 7.369, 9.186], [8.988, 4.465, 5.566], [0.29, 3.75, 10.556], [6.976, 5.132, 11.473], [3.408, 2.737, 23.29], [8.633, 0.768, 19.885], [2.119, 4.49, 23.66], [4.066, 6.032, 17.271], [0.742, 4.489, 22.19], [-0.38, 9.739, 21.894], [7.4, 6.232, 21.7], [7.394, 9.734, 21.699], [5.404, 5.266, 15.987], [3.404, 9.737, 23.291], [9.725, 2.983, 18.239], [4.873, 6.238, 21.892], [4.558, 7.987, 23.711], [8.601, 4.871, 19.531], [2.146, 9.737, 21.708], [6.408, 3.409, 15.845], [2.481, 4.766, 17.725], [1.311, 5.201, 16.094], [2.847, 7.328, 18.513], [7.364, 7.986, 23.652], [6.187, 1.422, 19.814], [8.118, 8.394, 15.692], [0.741, 7.99, 22.192], [7.538, 6.353, 17.692], [2.113, 0.987, 23.662], [2.329, 8.551, 16.944], [0.603, 5.765, 14.204], [3.41, 6.237, 23.288], [10.126, 3.983, 15.858], [5.993, 4.488, 22.185], [5.456, 10.168, 15.212], [9.805, 7.99, 23.715], [4.56, 4.488, 23.713], [2.116, 7.99, 23.664], [0.805, 1.072, 19.968], [0.966, 4.445, 20.009], [8.653, 9.737, 23.283], [2.15, 6.241, 21.707], [-0.378, 2.739, 21.894], [4.869, 9.739, 21.895], [0.107, 6.049, 17.664], [8.655, 2.738, 23.284], [9.833, 1.876, 16.129], [-0.26, 9.899, 19.521], [4.556, 0.988, 23.715], [1.357, 2.716, 18.998], [7.363, 0.99, 23.648], [9.803, 0.988, 23.712], [8.921, 4.814, 17.525], [5.079, 7.888, 16.699], [7.366, 4.49, 23.661], [6.314, 8.0, 20.024], [5.986, 0.989, 22.183], [7.397, 2.746, 21.7], [7.092, 9.854, 19.467], [-0.375, 6.24, 21.899], [9.807, 4.486, 23.714], [2.553, 0.978, 14.382], [0.74, 0.989, 22.19], [8.654, 6.236, 23.286], [1.473, 2.178, 16.903], [0.916, 8.677, 15.479], [5.989, 7.989, 22.182], [0.479, 7.95, 20.112], [1.345, 6.324, 19.389], [8.104, 8.935, 12.31], [9.803, 0.144, 14.995], [2.148, 2.735, 21.708], [6.846, 6.064, 19.56], [4.87, 2.739, 21.894], [8.072, 2.745, 19.692], [7.139, 3.415, 17.838], [9.833, 2.46, 10.846], [7.3, 10.284, 13.955], [5.026, 5.394, 18.827], [6.348, 4.12, 20.193], [4.827, 2.613, 16.921], [2.591, 6.761, 15.949], [9.71, 9.241, 16.526], [8.721, 10.024, 9.886], [1.26, 9.946, 13.601], [7.912, 5.023, 15.401], [6.84, 6.827, 15.717], [3.282, 2.454, 19.19], [9.625, 4.477, 13.723], [0.815, 9.183, 17.961], [9.653, 0.487, 17.508], [3.132, 2.251, 15.704], [3.466, 3.671, 12.344], [2.504, 4.012, 14.931], [5.087, 2.983, 18.957], [5.098, 2.831, 14.341], [3.573, 10.068, 16.941], [2.359, 5.171, 12.991], [7.921, 2.138, 15.559]]}, "run_times": ["melt and quench of 2 cells with the learned potential PET-MAD, 64 runs (167 atoms): 2,457 to 5,868 s each on 4 vCPUs (AMD EPYC, Intel Xeon).", "r²SCAN relaxation, 128 runs (167 atoms): 83 to 925 s each on 16 vCPUs (AMD EPYC, Intel Xeon).", "HSE06 single point, 4 runs (167 atoms): 431 to 597 s each on 16 vCPUs (AMD EPYC)."]}